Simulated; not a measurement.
{"molecule": "MoOCl(OEt)", "what": "How chloro(ethoxo)oxomolybdenum ionises, takes up an electron and breaks into ions, in the gas", "formula": "C2H5ClMoO2", "ligands": {"OEt": "ethoxo"}, "about": "Each species is calculated as one molecule in vacuum, in its lowest form found. Molecules are chosen to fill series, and some have never been made.", "series": ["The ions of MoOClX, in the gas", "The ions of MoOₙCl(OEt), in the gas", "Ions by the loss of O from MoOClX, in the gas", "Ions by the loss of Cl from MoOClX, in the gas", "Ions by the loss of Cl from MoOₙCl(OEt), in the gas", "Ions by the loss of X from MoOClX, in the gas", "Ions by the loss of OEt from MoOₙCl(OEt), in the gas"], "method": {"program": "PySCF 2.15.1, with density fitting. Our own code converges most of its orbitals, by direct minimisation, moves the atoms, and does some of its sums in a faster order.", "structures": "Relaxed in ωB97X-D3(BJ) and def2-TZVP (def2-SVP on C and H past 12 atoms), with core potentials beyond Kr, and with diffuse s and p functions for an anion. Differences of its forces gave the harmonic vibrations. Hirshfeld's charges and spins rest on spherical, spin-restricted Hartree–Fock atoms in their ground configurations, with fractional fillings.", "search": "A neutral's shapes, conformers and spins were searched with the learned potential OrbMol-v2, and then with DFT. Each ion was relaxed in its likely spins, first in def2-SVP, from the neutral's structure, from forms that the potential proposed and, with up to 8 atoms, from stretched and bent ones. It's the lowest form that any start reached, even if its bonds changed. Other isomers weren't searched for, and may lie lower.", "energies": "Differences of single points on those structures, with all electrons and scalar relativity (X2C), in x2c-TZVPPall with diffuse s, p and d functions (on H, x2c-TZVPall with a diffuse s). Each electronic state is the lowest found in ωB97X-D3(BJ), and the other methods start from it. Open shells are unrestricted, and so is a singlet where that was found to lower it. The main method is ωB97M-V, whose VV10 term is added after convergence, and B2GP-PLYP is a double hybrid. Each species has the spin that is lowest in ωB97M-V, unless all three other functionals put another lower. PBE0, and r²SCAN more so, tend to spread a hole or an extra electron too widely, which makes such ions too stable. An anion counts only if it holds its electron, in ωB97M-V and at its own structure, since the energy of one that doesn't depends on the basis.", "CCSD(T)": "On BHandHLYP's determinant of the same state, in x2c-QZVPPall with diffuse s to f functions (on H, x2c-TZVPPall with diffuse s and p). The empty orbitals are cut to the natural ones with fillings over about 10⁻⁴, and MP2 adds the rest. The valence is correlated, with the outer core of groups 1 to 12 and the filled d shell of groups 13 and 14. It isn't extrapolated to a complete basis.", "shared_terms": "Every method's value includes the same spin–orbit shift, from two-component X2C with Boettger's screening, in a split-valence basis, with 30% exact and 70% non-collinear Slater exchange, whose spin part is scaled where a transition metal's spin would otherwise change. In tests that scaling itself lowered a state by up to 0.14 eV (2% of an ionisation energy), and which states had it isn't recorded. The shift can also miss much of a degenerate level's lowering, which matters most in small radicals of heavy metals. Adiabatic values and thresholds are for 0 K, with the same unscaled zero-point energies. Vertical ones have none. An affinity is positive where the anion lies below the neutral.", "neutrals_whose_search_was_refined_in_PBE0-D3(BJ)_in_dft": ["MoOCl", "OEt"]}, "checks_against_measurements": ["On 24 measured vertical ionisation energies of transition metals' compounds (d⁰ and d¹⁰ halides and oxides, metallocenes and two carbonyls), ωB97M-V is off by a mean of 0.22 eV (2.3%), which passes the limit of 5% that was set beforehand, as do its trends. It had no case like this one, so this counts as unchecked.", "On 23 measured adiabatic ionisation energies of transition metals' compounds (small oxides, carbonyls, Cp compounds and three monofluorides), ωB97M-V is off by a mean of 0.22 eV (2.9%), which passes the limit of 5% that was set beforehand, as do its trends. It had no case like this one, so this counts as unchecked.", "On 36 measured adiabatic electron affinities of transition metals' compounds (mostly oxides and carbonyls, with only two halides), ωB97M-V is off by a mean of 0.20 eV (9.8%), which passes the limit of 12% that was set beforehand, as do its trends. It had no case like this one, so this counts as unchecked.", "On 14 measured vertical detachment energies (two thirds of them of metal halides' closed-shell anions), ωB97M-V is off by a mean of 0.13 eV (2.7%), but that is too few to judge. It gave no value for 1 more. Its mean signed error is -2.0%, and its largest is 0.22 eV. Its differences between related molecules are 17% off, and 5 of the 5 that are clearly not zero have the right sign. The other methods' mean errors are PBE0-D3(BJ) 11.1% on 14, r²SCAN-D4 15.0% on 14, B2GP-PLYP-D3(BJ) 5.4% on 14, CCSD(T) 1.2% on 14.", "On 16 measured thresholds of dissociative ionisation (of halomethanes, three hydrides and three carbonyls), ωB97M-V is off by a mean of 0.25 eV (2.1%), which passes the limit of 3% that was set beforehand, as do its trends. It had no case like this one, so this counts as unchecked.", "Vertical affinities and the other thresholds have no check of their own."], "check_of_the_search": "120 of these molecules, of up to 25 atoms, were drawn at random and calculated again from other starts, with twice the search. Of 63 main-group ones, 59 kept their ionisation energies and adiabatic affinity within 0.05 eV (about 0.5% of an ionisation energy), and in 1 a value changed by over 0.2 eV or only one search found the ion. Of 57 with a transition metal, 54 kept their ionisation energies and adiabatic affinity within 0.05 eV (about 0.5% of an ionisation energy), and in none a value changed by over 0.2 eV or only one search found the ion.", "check_in_a_second_code": "Psi4 1.11 repeated ωB97M-V's single points for 56 small molecules drawn at random, from its own first guess and with no search for the electronic state. Of 99 adiabatic ionisation energies and affinities, 88 agree within 0.02 eV (about 0.2% of an ionisation energy, or 1% of an affinity), and 9 differ by over 0.1 eV. In 8 of those Psi4's total energies are the higher, as they would be if it stopped in a higher state. The median difference is 0.3 meV. ", "doubts": ["Some of these results are doubtful; see the notes after them."], "ionisation": {"vertical_ionisation_energy": {"eV": {"ωB97M-V": 8.61, "PBE0-D3(BJ)": 8.46, "r²SCAN-D4": 8.15, "B2GP-PLYP-D3(BJ)": 8.21, "CCSD(T)": 8.33}, "agreement": "They agree on its sign, and span 0.46 eV (5% of ωB97M-V's).", "of_which_eV": {"spin–orbit": 0.0}}, "adiabatic_ionisation_energy": {"eV": {"ωB97M-V": 8.18, "PBE0-D3(BJ)": 8.06, "r²SCAN-D4": 7.82, "B2GP-PLYP-D3(BJ)": 7.83, "CCSD(T)": 8.01}, "agreement": "They agree on its sign, and span 0.36 eV (4% of ωB97M-V's).", "of_which_eV": {"zero-point": 0.02, "spin–orbit": 0.0}}, "the_ion's_relaxation_from_the_neutral's_structure_in_ωB97M-V_eV": -0.44, "the_orbital_that_is_emptied_in_ωB97M-V": {"percent_on": {"Mo 4d": 65, "Cl 3p": 16, "O 2p": 15}, "rms_radius_Å": 1.6, "without_that_electron_it_is_a": "doublet"}}, "attachment": {"vertical_electron_affinity": {"eV": {"ωB97M-V": 1.41, "PBE0-D3(BJ)": 1.23, "r²SCAN-D4": 1.19, "B2GP-PLYP-D3(BJ)": 1.3, "CCSD(T)": 1.39}, "agreement": "They agree on its sign, and span 0.22 eV (16% of ωB97M-V's).", "of_which_eV": {"spin–orbit": 0.0}}, "adiabatic_electron_affinity": {"eV": {"ωB97M-V": 1.59, "PBE0-D3(BJ)": 1.38, "r²SCAN-D4": 1.35, "B2GP-PLYP-D3(BJ)": 1.47, "CCSD(T)": 1.57}, "agreement": "They agree on its sign, and span 0.24 eV (15% of ωB97M-V's).", "of_which_eV": {"zero-point": 0.04, "spin–orbit": 0.0}}, "anion's_vertical_detachment_energy": {"eV": {"ωB97M-V": 1.73, "PBE0-D3(BJ)": 1.53, "r²SCAN-D4": 1.46, "B2GP-PLYP-D3(BJ)": 1.59, "CCSD(T)": 1.68}, "agreement": "They agree on its sign, and span 0.27 eV (16% of ωB97M-V's).", "of_which_eV": {"spin–orbit": 0.01}}, "the_ion's_relaxation_from_the_neutral's_structure_in_ωB97M-V_eV": -0.14, "the_extra_electron's_orbital_in_the_relaxed_anion_in_ωB97M-V": {"percent_on": {"Mo 4d": 70, "Mo 5s": 24}, "rms_radius_Å": 1.6, "without_that_electron_it_is_a": "triplet"}}, "breaking": {"a_threshold_is": "The least energy that an electron has to bring, for two parts at rest in their lowest forms. An ion can appear later than that, since no barrier or rate of breaking is calculated, and attachment happens only at the molecule's resonances, which aren't calculated either. A negative threshold means that the step gives out energy. To break a bond into neutrals or an ion pair, an electron usually has to excite the molecule first, which can take several eV more than the energy given. Only the breaks that are listed were calculated, and another, such as one within a ligand or the loss of H2 or HX, may need less.", "breaks": [{"parts": [{"species": "MoCl(OEt)", "name": "chloro(ethoxo)molybdenum", "spins": {"MoCl(OEt)": "quintet", "MoCl(OEt)⁺": "quartet", "MoCl(OEt)⁻": "sextet"}, "in_ωB97M-V_eV": {"adiabatic ionisation energy": 7.34, "adiabatic electron affinity": 1.41}}, {"species": "O", "name": "oxygen atom", "spins": {"O": "triplet", "O⁺": "quartet", "O⁻": "doublet"}, "in_ωB97M-V_eV": {"adiabatic ionisation energy": 13.79, "adiabatic electron affinity": 1.47}}], "thresholds": [{"bond dissociation energy at 0 K": "MoOCl(OEt) → MoCl(OEt) + O", "eV": {"ωB97M-V": 6.62, "PBE0-D3(BJ)": 6.51, "r²SCAN-D4": 6.84, "B2GP-PLYP-D3(BJ)": 6.95, "CCSD(T)": 6.85}, "agreement": "They agree on its sign, and span 0.44 eV (7% of ωB97M-V's).", "of_which_eV": {"zero-point": -0.1, "spin–orbit": 0.0}}, {"dissociative ionisation": "e⁻ + MoOCl(OEt) → MoCl(OEt)⁺ + O + 2 e⁻", "eV": {"ωB97M-V": 13.96, "PBE0-D3(BJ)": 13.81, "r²SCAN-D4": 14.03, "B2GP-PLYP-D3(BJ)": 14.12, "CCSD(T)": 14.1}, "agreement": "They agree on its sign, and span 0.31 eV (2% of ωB97M-V's).", "of_which_eV": {"zero-point": -0.08, "spin–orbit": 0.0}, "dissociation_energy_of_MoOCl(OEt)⁺_into_these_in_ωB97M-V_eV": 5.77}, {"dissociative ionisation": "e⁻ + MoOCl(OEt) → MoCl(OEt) + O⁺ + 2 e⁻", "eV": {"ωB97M-V": 20.41, "PBE0-D3(BJ)": 20.34, "r²SCAN-D4": 20.53, "B2GP-PLYP-D3(BJ)": 20.6, "CCSD(T)": 20.36}, "agreement": "They agree on its sign, and span 0.26 eV (1% of ωB97M-V's).", "of_which_eV": {"zero-point": -0.1, "spin–orbit": 0.0}, "dissociation_energy_of_MoOCl(OEt)⁺_into_these_in_ωB97M-V_eV": 12.22}, {"dissociative attachment": "e⁻ + MoOCl(OEt) → MoCl(OEt)⁻ + O", "eV": {"ωB97M-V": 5.21, "PBE0-D3(BJ)": 5.06, "r²SCAN-D4": 5.43, "B2GP-PLYP-D3(BJ)": 5.55, "CCSD(T)": 5.36}, "agreement": "They agree on its sign, and span 0.49 eV (9% of ωB97M-V's).", "of_which_eV": {"zero-point": -0.15, "spin–orbit": 0.01}, "dissociation_energy_of_MoOCl(OEt)⁻_into_these_in_ωB97M-V_eV": 6.8}, {"dissociative attachment": "e⁻ + MoOCl(OEt) → MoCl(OEt) + O⁻", "eV": {"ωB97M-V": 5.15, "PBE0-D3(BJ)": 5.15, "r²SCAN-D4": 5.35, "B2GP-PLYP-D3(BJ)": 5.58, "CCSD(T)": 5.46}, "agreement": "They agree on its sign, and span 0.43 eV (8% of ωB97M-V's).", "of_which_eV": {"zero-point": -0.1, "spin–orbit": 0.0}, "dissociation_energy_of_MoOCl(OEt)⁻_into_these_in_ωB97M-V_eV": 6.74}, {"ion pair": "e⁻ + MoOCl(OEt) → MoCl(OEt)⁺ + O⁻ + e⁻", "eV": {"ωB97M-V": 12.49, "PBE0-D3(BJ)": 12.44, "r²SCAN-D4": 12.54, "B2GP-PLYP-D3(BJ)": 12.74, "CCSD(T)": 12.71}, "agreement": "They agree on its sign, and span 0.30 eV (2% of ωB97M-V's).", "of_which_eV": {"zero-point": -0.08, "spin–orbit": 0.0}}]}, {"parts": [{"species": "MoO(OEt)", "name": "ethoxooxomolybdenum", "spins": {"MoO(OEt)": "quartet", "MoO(OEt)⁺": "triplet", "MoO(OEt)⁻": "triplet"}, "in_ωB97M-V_eV": {"adiabatic ionisation energy": 7.52, "adiabatic electron affinity": 1.04}}, {"species": "Cl", "name": "chlorine atom", "spins": {"Cl": "doublet", "Cl⁺": "triplet", "Cl⁻": "singlet"}, "in_ωB97M-V_eV": {"adiabatic ionisation energy": 12.99, "adiabatic electron affinity": 3.59}}], "thresholds": [{"bond dissociation energy at 0 K": "MoOCl(OEt) → MoO(OEt) + Cl", "eV": {"ωB97M-V": 4.36, "PBE0-D3(BJ)": 4.31, "r²SCAN-D4": 4.37, "B2GP-PLYP-D3(BJ)": 4.37, "CCSD(T)": 4.29}, "agreement": "They agree on its sign, and span 0.08 eV (2% of ωB97M-V's).", "of_which_eV": {"zero-point": -0.04, "spin–orbit": -0.03}}, {"dissociative ionisation": "e⁻ + MoOCl(OEt) → MoO(OEt)⁺ + Cl + 2 e⁻", "eV": {"ωB97M-V": 11.88, "PBE0-D3(BJ)": 11.91, "r²SCAN-D4": 12.01, "B2GP-PLYP-D3(BJ)": 11.83, "CCSD(T)": 11.91}, "agreement": "They agree on its sign, and span 0.18 eV (2% of ωB97M-V's).", "of_which_eV": {"zero-point": -0.03, "spin–orbit": -0.04}, "dissociation_energy_of_MoOCl(OEt)⁺_into_these_in_ωB97M-V_eV": 3.69}, {"dissociative ionisation": "e⁻ + MoOCl(OEt) → MoO(OEt) + Cl⁺ + 2 e⁻", "eV": {"ωB97M-V": 17.35, "PBE0-D3(BJ)": 17.28, "r²SCAN-D4": 17.4, "B2GP-PLYP-D3(BJ)": 17.26, "CCSD(T)": 17.19}, "agreement": "They agree on its sign, and span 0.21 eV (1% of ωB97M-V's).", "of_which_eV": {"zero-point": -0.04, "spin–orbit": -0.01}, "dissociation_energy_of_MoOCl(OEt)⁺_into_these_in_ωB97M-V_eV": 9.16}, {"dissociative attachment": "e⁻ + MoOCl(OEt) → MoO(OEt)⁻ + Cl", "eV": {"ωB97M-V": 3.32, "PBE0-D3(BJ)": 3.52, "r²SCAN-D4": 3.63, "B2GP-PLYP-D3(BJ)": 3.45, "CCSD(T)": 3.27}, "agreement": "They agree on its sign, and span 0.36 eV (11% of ωB97M-V's).", "of_which_eV": {"zero-point": -0.07, "spin–orbit": -0.04}, "dissociation_energy_of_MoOCl(OEt)⁻_into_these_in_ωB97M-V_eV": 4.91}, {"dissociative attachment": "e⁻ + MoOCl(OEt) → MoO(OEt) + Cl⁻", "eV": {"ωB97M-V": 0.78, "PBE0-D3(BJ)": 0.79, "r²SCAN-D4": 0.8, "B2GP-PLYP-D3(BJ)": 0.86, "CCSD(T)": 0.77}, "agreement": "They agree on its sign, and span 0.09 eV (12% of ωB97M-V's).", "of_which_eV": {"zero-point": -0.04, "spin–orbit": 0.01}, "dissociation_energy_of_MoOCl(OEt)⁻_into_these_in_ωB97M-V_eV": 2.36}, {"ion pair": "e⁻ + MoOCl(OEt) → MoO(OEt)⁺ + Cl⁻ + e⁻", "eV": {"ωB97M-V": 8.29, "PBE0-D3(BJ)": 8.39, "r²SCAN-D4": 8.44, "B2GP-PLYP-D3(BJ)": 8.33, "CCSD(T)": 8.39}, "agreement": "They agree on its sign, and span 0.15 eV (2% of ωB97M-V's).", "of_which_eV": {"zero-point": -0.03, "spin–orbit": 0.0}}]}, {"parts": [{"species": "MoOCl", "name": "chlorooxomolybdenum", "spins": {"MoOCl": "quartet", "MoOCl⁺": "triplet", "MoOCl⁻": "triplet"}, "in_ωB97M-V_eV": {"adiabatic ionisation energy": 8.26, "adiabatic electron affinity": 1.53}}, {"species": "OEt", "name": "ethoxyl radical", "spins": {"OEt": "doublet", "OEt⁺": "singlet", "OEt⁻": "singlet"}, "in_ωB97M-V_eV": {"adiabatic ionisation energy, to OEt⁺ (rearranged)": 6.28, "adiabatic electron affinity": 1.55}, "notes": ["OEt⁺ has 1 stretched or broken C–H bond (1.89 Å) and 1 new O–H contact at a bonding distance (0.98 Å).", "In the search's def2-SVP, the lowest form with the neutral's bonds is a triplet 3.9 eV higher, which may not be a minimum."]}], "thresholds": [{"bond dissociation energy at 0 K": "MoOCl(OEt) → MoOCl + OEt", "eV": {"ωB97M-V": 4.07, "PBE0-D3(BJ)": 3.97, "r²SCAN-D4": 4.01, "B2GP-PLYP-D3(BJ)": 4.24, "CCSD(T)": 4.18}, "agreement": "They agree on its sign, and span 0.27 eV (7% of ωB97M-V's).", "of_which_eV": {"zero-point": -0.18, "spin–orbit": 0.0}}, {"dissociative ionisation": "e⁻ + MoOCl(OEt) → MoOCl⁺ + OEt + 2 e⁻", "eV": {"ωB97M-V": 12.33, "PBE0-D3(BJ)": 12.29, "r²SCAN-D4": 12.38, "B2GP-PLYP-D3(BJ)": 12.45, "CCSD(T)": 12.52}, "agreement": "They agree on its sign, and span 0.23 eV (2% of ωB97M-V's).", "of_which_eV": {"zero-point": -0.17, "spin–orbit": 0.0}, "dissociation_energy_of_MoOCl(OEt)⁺_into_these_in_ωB97M-V_eV": 4.15}, {"dissociative ionisation": "e⁻ + MoOCl(OEt) → MoOCl + OEt⁺ (rearranged) + 2 e⁻", "eV": {"ωB97M-V": 10.35, "PBE0-D3(BJ)": 10.37, "r²SCAN-D4": 10.45, "B2GP-PLYP-D3(BJ)": 10.53, "CCSD(T)": 10.49}, "agreement": "They agree on its sign, and span 0.18 eV (2% of ωB97M-V's).", "of_which_eV": {"zero-point": -0.06, "spin–orbit": 0.0}, "dissociation_energy_of_MoOCl(OEt)⁺_into_these_in_ωB97M-V_eV": 2.17}, {"dissociative attachment": "e⁻ + MoOCl(OEt) → MoOCl⁻ + OEt", "eV": {"ωB97M-V": 2.54, "PBE0-D3(BJ)": 2.67, "r²SCAN-D4": 2.75, "B2GP-PLYP-D3(BJ)": 2.79, "CCSD(T)": 2.67}, "agreement": "They agree on its sign, and span 0.25 eV (10% of ωB97M-V's).", "of_which_eV": {"zero-point": -0.19, "spin–orbit": -0.01}, "dissociation_energy_of_MoOCl(OEt)⁻_into_these_in_ωB97M-V_eV": 4.13}, {"dissociative attachment": "e⁻ + MoOCl(OEt) → MoOCl + OEt⁻", "eV": {"ωB97M-V": 2.52, "PBE0-D3(BJ)": 2.51, "r²SCAN-D4": 2.52, "B2GP-PLYP-D3(BJ)": 2.63, "CCSD(T)": 2.52}, "agreement": "They agree on its sign, and span 0.12 eV (5% of ωB97M-V's).", "of_which_eV": {"zero-point": -0.17, "spin–orbit": 0.0}, "dissociation_energy_of_MoOCl(OEt)⁻_into_these_in_ωB97M-V_eV": 4.11}, {"ion pair": "e⁻ + MoOCl(OEt) → MoOCl⁻ + OEt⁺ (rearranged) + e⁻", "eV": {"ωB97M-V": 8.82, "PBE0-D3(BJ)": 9.08, "r²SCAN-D4": 9.19, "B2GP-PLYP-D3(BJ)": 9.08, "CCSD(T)": 8.98}, "agreement": "They agree on its sign, and span 0.37 eV (4% of ωB97M-V's).", "of_which_eV": {"zero-point": -0.07, "spin–orbit": -0.01}}]}], "notes": ["In ωB97M-V the lowest dissociative ionisation here is e⁻ + MoOCl(OEt) → MoOCl + OEt⁺ (rearranged) + 2 e⁻, at 10.35 eV. It's the lowest in the other methods too.", "Of the thresholds given, the lowest whose ion keeps its own bonds is e⁻ + MoOCl(OEt) → MoO(OEt)⁺ + Cl + 2 e⁻, at 11.88 eV.", "In ωB97M-V the lowest dissociative attachment here is e⁻ + MoOCl(OEt) → MoO(OEt) + Cl⁻, at 0.78 eV. It's the lowest in the other methods too."]}, "structures": [{"species": "MoOCl(OEt)", "spin": "triplet", "⟨S²⟩_in_ωB97M-V": 2.01, "spins_relaxed": ["singlet", "triplet"], "electronic_energies_of_other_low_spins_over_this_one_eV": {"singlet": {"ωB97M-V": 0.18, "PBE0-D3(BJ)": 0.23, "r²SCAN-D4": 0.14, "B2GP-PLYP-D3(BJ)": 0.2, "note": "This is a mixture of spins (⟨S²⟩ is 0.73 in ωB97M-V), so the pure singlet's gap may differ much."}}, "starts_relaxed": {"by the learned potential": 66, "by DFT": 6}, "in_ωB97X-D3(BJ)": {"parts": [{"part": "Mo", "count": 1, "Hirshfeld_charge_e": 0.75, "Hirshfeld_spin": 1.81}, {"part": "O", "count": 1, "distances_Å": {"Mo–O": 1.655}, "Hirshfeld_charge_e": -0.34, "Hirshfeld_spin": -0.02}, {"part": "Cl", "count": 1, "distances_Å": {"Mo–Cl": 2.289}, "Hirshfeld_charge_e": -0.26, "Hirshfeld_spin": 0.11}, {"part": "OEt", "count": 1, "distances_Å": {"Mo–O": 1.868}, "Hirshfeld_charge_e": -0.15, "Hirshfeld_spin": 0.1}], "angles_degrees": {"Cl–Mo–O": [115, 117], "O–Mo–O": [128]}, "zero_point_energy_eV": 2.037, "atoms_Å": "Mo 0.000 0.000 0.000; O 0.684 0.379 -1.458; Cl 1.270 -1.227 1.457; C -2.443 2.305 -0.790; C -2.801 1.287 0.276; O -1.688 0.488 0.633; H -2.092 1.808 -1.699; H -3.315 2.911 -1.048; H -1.654 2.974 -0.434; H -3.597 0.622 -0.074; H -3.153 1.783 1.186"}}, {"species": "MoOCl(OEt)⁺", "spin": "doublet", "⟨S²⟩_in_ωB97M-V": 0.75, "spins_relaxed": ["doublet", "quartet"], "starts_relaxed": {"by the learned potential": 32, "by DFT": 4}, "in_ωB97X-D3(BJ)": {"parts": [{"part": "Mo", "count": 1, "Hirshfeld_charge_e": 1.06, "Hirshfeld_spin": 0.93}, {"part": "O", "count": 1, "distances_Å": {"Mo–O": 1.631}, "Hirshfeld_charge_e": -0.2, "Hirshfeld_spin": 0.0}, {"part": "Cl", "count": 1, "distances_Å": {"Mo–Cl": 2.19}, "Hirshfeld_charge_e": -0.01, "Hirshfeld_spin": 0.03}, {"part": "OEt", "count": 1, "distances_Å": {"Mo–O": 1.766}, "Hirshfeld_charge_e": 0.15, "Hirshfeld_spin": 0.04}], "angles_degrees": {"Cl–Mo–O": [113, 117], "O–Mo–O": [112]}, "zero_point_energy_eV": 2.056, "atoms_Å": "Mo 0.000 0.000 0.000; O 0.890 0.282 -1.337; Cl -0.057 -2.112 0.573; C -2.010 2.102 -2.085; C -2.573 1.574 -0.791; O -1.536 0.871 -0.024; H -1.653 1.293 -2.726; H -2.807 2.625 -2.619; H -1.201 2.813 -1.907; H -3.369 0.840 -0.926; H -2.913 2.359 -0.114"}}, {"species": "MoOCl(OEt)⁻", "spin": "doublet", "⟨S²⟩_in_ωB97M-V": 0.76, "spins_relaxed": ["doublet", "quartet"], "electronic_energies_of_other_low_spins_over_this_one_eV": {"quartet": {"ωB97M-V": 0.32, "PBE0-D3(BJ)": 0.14, "r²SCAN-D4": 0.15, "B2GP-PLYP-D3(BJ)": 0.37}}, "starts_relaxed": {"by the learned potential": 56, "by DFT": 6}, "in_ωB97X-D3(BJ)": {"parts": [{"part": "Mo", "count": 1, "Hirshfeld_charge_e": 0.27, "Hirshfeld_spin": 0.91}, {"part": "O", "count": 1, "distances_Å": {"Mo–O": 1.677}, "Hirshfeld_charge_e": -0.46, "Hirshfeld_spin": -0.03}, {"part": "Cl", "count": 1, "distances_Å": {"Mo–Cl": 2.352}, "Hirshfeld_charge_e": -0.41, "Hirshfeld_spin": 0.06}, {"part": "OEt", "count": 1, "distances_Å": {"Mo–O": 1.941}, "Hirshfeld_charge_e": -0.39, "Hirshfeld_spin": 0.05}], "angles_degrees": {"Cl–Mo–O": [118, 119], "O–Mo–O": [123]}, "zero_point_energy_eV": 2.002, "atoms_Å": "Mo 0.000 0.000 0.000; O 0.887 0.716 -1.230; Cl 1.146 -1.086 1.744; C -2.542 2.220 -0.941; C -2.775 1.244 0.207; O -1.932 0.137 0.138; H -2.691 1.715 -1.900; H -3.228 3.073 -0.879; H -1.512 2.587 -0.911; H -3.820 0.894 0.176; H -2.640 1.772 1.164"}}], "notes_on_the_results": {"doubts": ["CCSD(T) is unsure, since its triples move it by 0.82 eV for e⁻ + MoOCl(OEt) → MoCl(OEt)⁻ + O (and over 0.6 eV for 2 more thresholds).", "The methods disagree on the spin of MoOCl⁻: the quintet is lower in PBE0-D3(BJ) and r²SCAN-D4, by up to 0.12 eV. The relaxed MoOCl⁻ is taken as the triplet in every method.", "OEt keeps 1 imaginary mode, of up to 64i cm⁻¹, which pushing the atoms that way didn't remove."]}, "run_times": ["search over shapes, conformers and spins, with the learned potential OrbMol-v2, 3 runs (10 to 11 atoms): 37 to 64 s each on 4 vCPUs (AMD EPYC, Intel Xeon).", "ωB97X-D3(BJ) relaxations of a neutral species, with its vibrations, and its single points in four functionals and with spin–orbit coupling, and its ions at that structure, its Hartree–Fock orbitals and its dipole in small fields, in PySCF, 2 runs (10 to 11 atoms): 1,209 to 2,694 s each on 8 vCPUs (AMD EPYC).", "CCSD(T) in a quadruple-zeta basis, in PySCF, 18 runs (10 to 11 atoms): 602 to 6,073 s each on 16 vCPUs (AMD EPYC, Intel Xeon).", "search over the ions' shapes, conformers and spins, with the learned potential OrbMol-v2, 5 runs (3 to 11 atoms): 30 to 78 s each on 4 vCPUs (AMD EPYC, Intel Xeon).", "ωB97X-D3(BJ) relaxations of a cation, with its vibrations, and its single points in four functionals and with spin–orbit coupling, in PySCF, 2 runs (10 to 11 atoms): 984 to 1,151 s each on 8 vCPUs (AMD EPYC, Intel Xeon).", "ωB97X-D3(BJ) relaxations of an anion, with its vibrations, and its single points in four functionals and with spin–orbit coupling, in PySCF, 2 runs (10 to 11 atoms): 1,146 to 2,180 s each on 8 vCPUs (AMD EPYC, Intel Xeon).", "ωB97X-D3(BJ) relaxations of a neutral species, with its vibrations, and its single points in four functionals and with spin–orbit coupling, and its ions at that structure, its Hartree–Fock orbitals and its dipole in small fields, in PySCF, 5 runs (1 to 10 atoms): 20 to 1,925 s each on 4 vCPUs (AMD EPYC).", "CCSD(T) in a quadruple-zeta basis, in PySCF, 9 runs (1 to 8 atoms): 5 to 244 s each on 4 vCPUs (AMD EPYC).", "ωB97X-D3(BJ) relaxations of a cation, with its vibrations, and its single points in four functionals and with spin–orbit coupling, in PySCF, 5 runs (1 to 10 atoms): 7 to 1,386 s each on 4 vCPUs (AMD EPYC, Intel Xeon).", "ωB97X-D3(BJ) relaxations of an anion, with its vibrations, and its single points in four functionals and with spin–orbit coupling, in PySCF, 5 runs (1 to 10 atoms): 10 to 1,954 s each on 4 vCPUs (AMD EPYC, Intel Xeon).", "CCSD(T) in a quadruple-zeta basis, in PySCF, 6 runs (3 atoms): 132 to 445 s each on 8 vCPUs (AMD EPYC, Intel Xeon)."]}